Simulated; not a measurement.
{"formula": "BaCa3Si10O6N12", "space_group": "P1", "property": "Seebeck coefficient against doping and temperature", "of": {"carriers": "electrons"}, "method": {"name": "Boltzmann equation at a constant relaxation time, on HSE06's bands with spin–orbit coupling, as our own script fitted them to its levels and r²SCAN's", "program": "The DFT code and BoltzTraP2 26.3.1", "known_error": "In our only tests with gaps over 1 eV in r²SCAN, on three oxides and TiCoSb, whose gaps reach 2.2 eV, it fell short of all 14 measured coefficients, typically by a third. Our checks add no k-points between the lines that a note describes, so a value can occasionally be off by several times what they show, above all where many bands cross near an edge, as in a supercell."}, "notes": ["Each mass is that of one parabolic band with as many electrons and the same conductivity or Seebeck coefficient.", "While one sign of carrier conducts, the coefficient depends on how the relaxation time changes with energy, and not on its length. The second set of values has scattering in proportion to the density of states, which in doped crystals missed measurements by more, nearly always falling short, and sometimes had the wrong sign.", "The highest power factor is sought among the dopings of 10¹⁷ to 10²¹ per cm³ that give the coefficient the carriers' own sign, and leave the Fermi level within 0.5 eV of the gap.", "Doping only moves the Fermi level in the static crystal's bands, which is crude at 10²¹ per cm³. Phonon drag and polarons are left out, and whether the crystal can be so doped or so heated isn't calculated.", "The remaining notes are on the crystal's structure and ground state.", "The gap in r²SCAN is typically 20 to 30% too narrow, by our tests."], "caution": "Some of these results are doubtful; see the notes after them.", "values": {"net_doping_per_cm3": [1e+18, 1e+19, 1e+20, 1e+21], "seebeck_coefficient_microvolt_per_K": {"300 K": [-476, -282, -112, -16], "600 K": [-560, -363, -172, -33], "900 K": [-602, -404, -209, -48]}, "seebeck_coefficient_with_scattering_by_density_of_states_microvolt_per_K": {"300 K": [-421, -230, -91, -11], "600 K": [-525, -330, -152, -23], "900 K": [-577, -380, -191, -32]}, "seebeck_coefficient_by_axis_microvolt_per_K": {"best conducting": {"300 K": [-484, -290, -119, -19], "600 K": [-568, -370, -178, -39], "900 K": [-609, -411, -215, -56]}, "second": {"300 K": [-480, -286, -114, -12], "600 K": [-562, -364, -173, -24], "900 K": [-602, -404, -208, -36]}, "third": {"300 K": [-423, -226, -39, null], "600 K": [-481, -282, -84, null], "900 K": [-513, -314, -114, null]}}, "conductivity_over_relaxation_time_1e18_per_ohm_m_s": {"300 K": [0.035, 0.35, 3.2, 25], "600 K": [0.032, 0.32, 3.1, 25], "900 K": [0.031, 0.3, 3.0, 24]}, "conductivity_over_relaxation_time_by_axis_1e18_per_ohm_m_s": {"best conducting": {"300 K": [0.053, 0.53, 5.2, 45], "600 K": [0.052, 0.52, 5.1, 45], "900 K": [0.051, 0.51, 5.0, 45]}, "second": {"300 K": [0.042, 0.42, 4.0, 29], "600 K": [0.039, 0.39, 3.8, 29], "900 K": [0.037, 0.37, 3.6, 28]}, "third": {"300 K": [0.011, 0.1, 0.53, null], "600 K": [0.0057, 0.055, 0.36, null], "900 K": [0.0037, 0.035, 0.26, null]}}, "fermi_level_above_the_conduction_band_bottom_eV": {"300 K": [-0.08, -0.01, 0.08, 0.46], "600 K": [-0.21, -0.09, 0.05, 0.46], "900 K": [-0.36, -0.18, 0.02, 0.45]}, "conductivity_mass_in_electron_masses": {"300 K": [0.8, 0.81, 0.87, 1.1], "600 K": [0.87, 0.88, 0.91, 1.1], "900 K": [0.92, 0.92, 0.95, 1.2]}, "seebeck_mass_in_electron_masses": {"300 K": [0.88, 0.88, 0.9, 0.54], "600 K": [0.84, 0.84, 0.81, 0.55], "900 K": [0.78, 0.77, 0.75, 0.54]}, "highest_power_factor_over_relaxation_time_1e10_W_per_m_K2_s": {"300 K": 4.3, "600 K": 9.2, "900 K": 14}, "doping_at_that_power_factor_per_cm3": {"300 K": 6e+19, "600 K": 1e+20, "900 K": 2e+20}, "seebeck_coefficient_at_that_power_factor_microvolt_per_K": {"300 K": -143, "600 K": -163, "900 K": -169}, "gap_of_these_bands_eV": 4.64}, "structure": {"cell": {"a": 4.841, "b": 7.093, "c": 12.474, "alpha": 73.11, "beta": 84.8, "gamma": 70.55}, "sites": [["Ba", "1a", 0.0068, 0.0006, 0.0006], ["Ca", "1a", 0.242, 0.5839, 0.5282], ["Ca", "1a", 0.5961, 0.9045, 0.5269], ["Ca", "1a", 0.9112, 0.2688, 0.4844], ["Si", "1a", 0.092, 0.6381, 0.2512], ["Si", "1a", 0.0998, 0.9005, 0.7291], ["Si", "1a", 0.2813, 0.316, 0.1203], ["Si", "1a", 0.2917, 0.4474, 0.8629], ["Si", "1a", 0.4733, 0.8647, 0.2696], ["Si", "1a", 0.4804, 0.151, 0.7097], ["Si", "1a", 0.6568, 0.5675, 0.1193], ["Si", "1a", 0.6676, 0.6975, 0.8622], ["Si", "1a", 0.8533, 0.1107, 0.2515], ["Si", "1a", 0.8602, 0.3809, 0.7306], ["O", "1a", 0.091, 0.8928, 0.5996], ["O", "1a", 0.0913, 0.5083, 0.3804], ["O", "1a", 0.4345, 0.7938, 0.4035], ["O", "1a", 0.4343, 0.2217, 0.5737], ["O", "1a", 0.775, 0.1112, 0.3797], ["O", "1a", 0.7777, 0.5247, 0.6017], ["N", "1a", 0.0171, 0.532, 0.1528], ["N", "1a", 0.0267, 0.6979, 0.8271], ["N", "1a", 0.2104, 0.1022, 0.2149], ["N", "1a", 0.2241, 0.3403, 0.7592], ["N", "1a", 0.2614, 0.2997, 0.9897], ["N", "1a", 0.419, 0.6869, 0.2119], ["N", "1a", 0.4397, 0.9093, 0.7579], ["N", "1a", 0.5575, 0.7187, 0.9885], ["N", "1a", 0.6349, 0.481, 0.8286], ["N", "1a", 0.6251, 0.3173, 0.1519], ["N", "1a", 0.8176, 0.8844, 0.2308], ["N", "1a", 0.8315, 0.1348, 0.7405]], "relaxed_in": "r²SCAN", "starting_structure": "a calculated one from the Materials Project"}, "ground_state": {"method": "r²SCAN", "program": "dft", "energy_above_hull_meV_per_atom": 4, "magnetic_order": "none"}, "notes_on_the_results": {"notes": ["The bands are r²SCAN's, corrected by a fit to HSE06's own levels at 52 k-points. Near the edges the fit misses a point that is left out of it by about 4 meV, on average.", "The bands have a gap of 4.64 eV, against a gap of 3.63 eV in r²SCAN with spin–orbit coupling.", "Within 0.3 eV of their bottom, the conduction bands have minima at Γ (one valley).", "The sums count the calculated bands' states within 1.2 eV of the band edges, with BoltzTraP2's limit on the Fermi function's argument (fd._FD_XMAX) set to 60. For the second set, our script finds the mean squared velocity at each energy in bins of 0.005 meV, on up to eight randomly shifted k-meshes.", "BoltzTraP2 interpolated the bands from 1,067 k-points that symmetry leaves distinct, and misses further points near the edges by about 1 meV. The crystal's lattice planes lie up to 11.9 Å apart, so each k-point near a band edge was put on a line of 16 across the zone, at right angles to those planes. As a check, the sums were repeated with lines of half as many, and with a Fourier series that is smoother from one line to the next, each time with other random shifts. That changes the given tables of Seebeck coefficients and conductivities by 4% or less, with a coefficient's size taken as at least 86 μV/K and at most 500. The values along an axis are null wherever it conducts under 2% as well as the best, since the fit's errors of a few meV can exceed the bands' own dispersion along it.", "The values without an axis are for grains of all orientations side by side. In so low a symmetry the axes are the conductivity's principal ones, which are found anew at each doping and temperature. It can conduct under 5% as well along the third as it does at best, so the coefficient there is of little use."]}, "run_times": {"this_property": ["r²SCAN+SOC single point with band energies, 6 runs (32 atoms, 24 k-points): from 21 s (bands at 10 k-points) to 3.1 min (bands at 63 k-points) on 16 vCPUs, summing to 7.8 min.", "Gaussian-process model of a hybrid's correction to the bands, 4 runs: 2 to 3 s each on 4 vCPUs (Intel Xeon), summing to 9 s.", "HSE06+SOC single point with band energies, 6 runs (32 atoms, 16 k-points, light settings): from 86 s to 5.2 min (both of those: bands at 6 k-points) on 32 vCPUs, summing to 15 min.", "r²SCAN+SOC single point with band energies, 10 runs (32 atoms, 24 k-points): from 4.0 min to 16 min (both of those: bands at 85 k-points) on 16 vCPUs (Intel Xeon), summing to 68 min.", "BoltzTraP2, band interpolation and Boltzmann transport, 3 runs (32 atoms, 18 bands): from 27 s (535 irreducible k-points) to 47 s (1,067 irreducible k-points) on 4 vCPUs (AMD EPYC), summing to 1.8 min.", "BoltzTraP2, band interpolation and search for valleys (32 atoms, 18 bands, 219 irreducible k-points): 5 s on 4 vCPUs (AMD EPYC).", "Together these used 28 vCPU-hours."]}}